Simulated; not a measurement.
{"material": "amorphous SiO₂/largely crystalline HfO₂ with an oxide layer of 50% B and 50% P", "family": "dipole layers between amorphous silica and largely crystalline hafnia", "design": {"dopant": "P", "codopant": "B", "share": 50}, "added_cations_1e14_per_cm2": {"B": 3.63, "P": 3.63}, "method": "Learned potentials made this structure. NEP89 quenched the two films, and PET-MAD relaxed them, and then, with every mass set to 25 u, melted the middle of the stack at 5000 K, held it at 3200 K for 4.5 ps, cooled it to 1400 K in 9 ps and then to 100 K, and relaxed it. r²SCAN at 500 eV (PAW, Γ point, dipole correction) then relaxed it for up to 12 steps, towards 0.12 eV/Å. Atoms tagged 0 stayed where the potentials put them, and those tagged 2 moved as one body. The undoped stacks' and crystalline oxides' values were calculated beforehand in the DFT code, with the same PAW files. A threshold shift is the vacuum step of a blank, which is the same stack with a layer of HfO₂, less this stack's. In trials with P alone, no chain of bonds joined the silica to the hafnia in 3 of 16 cells. The shift of such a cell is that of two separate faces with the oxide between them, and not of a bonded gate stack.", "check_against_measurements": "This method missed its check: for six elements, differences between mean shifts were 0.32 V off, where 0.25 was allowed and predicting no change gives 0.44. That supports a large change's direction, and not its size. The other quantities are unchecked. No measured shift was compared for B. No measured shift was compared for P.", "limits": "There is no silicon channel, gate metal or fixed charge, and the layer was put at the interface by hand. The potentials have no explicit long-range electrostatics. PET-MAD's energies favour large dipoles more than r²SCAN's do, so it probably exaggerates differences between layers. The slab's free faces can set its gap. The melt's height is fixed by an assumed volume for each oxide, which the added thickness mostly repeats.", "note": "This is one small glass. Its step scatters from glass to glass by 0.6 to 1.2 V, depending on the layer, so only the mean of many is a prediction. A state's shares are as the DFT code divides it among the atoms, and another division would give other shares.", "zero_of_the_shifts": "The blank only adds HfO₂ to HfO₂, which should shift nothing, yet its vacuum step lies 0.26 ± 0.05 V from that of the stack with no layer, for an unknown cause. So the zero of these shifts is unsure by about that much, and those from the blank were mostly more negative than the measured ones.", "threshold_shift_of_all_cells_V": {"mean": -0.343, "standard_error": 0.113, "cells": 126, "mean_from_the_stack_with_no_layer": -0.078}, "r2SCAN": {"vacuum_step_hafnia_less_silica_eV": -2.468, "slab_gap_eV": 3.068, "highest_filled_state_shares": {"Si": 0.05, "O": 0.95, "Hf": 0.0, "B": 0.0, "P": 0.0}, "lowest_empty_state_shares": {"Si": 0.0, "O": 0.38, "Hf": 0.61, "B": 0.0, "P": 0.01}, "threshold_shift_V": 0.326, "largest_force_left_eV_per_angstrom": 0.057, "dopants": {"B": {"effective_coordination_number": 2.89, "oxygen_bond_angstrom": 1.365, "share_of_its_oxygens_on_Si": 0.5, "share_of_its_oxygens_on_Hf": 0.25}, "P": {"effective_coordination_number": 3.96, "oxygen_bond_angstrom": 1.536, "share_of_its_oxygens_on_Si": 0.13, "share_of_its_oxygens_on_Hf": 0.6}}, "Si_O_Si_bridges": 42, "oxygens_on_one_Si": 13, "O_O_bonds": 0}, "structure_from_the_learned_potentials": {"cell_angstrom": [10.5, 10.5, 29.0], "elements": "Si Si O O O Si O Si Si O O Si O O Si O O O O O O Si O O Si Si Si Si O O O Si O O O O Si O Si O O O O O Si O O O Si O O Si O Si O O Si O O O Si O Si O O O O O Si O Si O Hf O Hf O O O O O O O O O Hf Hf Hf Hf O O O O O O O Hf Hf Hf O O O O O Hf Hf O O O O Hf O Hf O O O Hf O Hf Hf O Hf O O Hf O O O O Hf Hf Hf O Hf O O O O O Hf O Hf O O O O B O O P O O O P O O O O B O O O O P O O B B P", "tags": "110100111011100001001011010000100110001000000011011111000101111100111011111111111121212121222112112221222221222212122122121212212121112121111222111111111111111111111111", "positions_angstrom": [[8.989, 6.113, 11.568], [5.769, 7.538, 9.383], [6.332, 1.3, 5.027], [2.837, 5.027, 12.357], [5.314, 8.679, 8.234], [4.929, 1.329, 5.881], [4.744, 3.254, 13.739], [7.332, 3.656, 10.205], [0.048, 0.152, 11.816], [9.841, 3.925, 6.754], [5.725, 3.16, 9.856], [6.961, 1.147, 11.701], [1.044, 3.489, 11.289], [1.359, 10.039, 5.274], [8.41, 9.022, 7.221], [3.289, 8.158, 5.454], [5.456, 6.79, 6.25], [7.914, 4.92, 11.161], [3.045, 9.826, 7.466], [9.927, 9.384, 6.792], [4.504, 6.599, 9.847], [8.284, 3.799, 7.216], [3.058, 2.407, 10.12], [7.322, 10.324, 10.954], [10.483, 0.13, 5.919], [8.139, 8.929, 10.447], [7.74, 1.018, 5.801], [6.879, 6.454, 6.945], [4.402, 2.863, 5.961], [0.426, 1.409, 6.789], [9.576, 9.563, 11.212], [3.821, 6.833, 6.233], [3.861, 0.31, 5.19], [4.22, 5.595, 14.473], [4.804, 7.269, 16.231], [8.003, 7.577, 6.616], [0.567, 2.962, 7.18], [3.082, 6.84, 7.711], [1.377, 2.425, 10.132], [7.867, 2.301, 6.788], [8.279, 9.181, 8.813], [9.19, 0.723, 5.048], [6.716, 6.516, 8.564], [3.444, 5.372, 5.606], [4.472, 10.071, 8.24], [1.948, 3.514, 6.606], [2.282, 3.624, 14.379], [4.449, 0.362, 9.66], [2.856, 9.693, 5.836], [8.845, 7.38, 10.649], [7.832, 2.372, 11.058], [3.422, 5.812, 8.926], [6.565, 8.155, 10.598], [5.362, 5.9, 15.578], [8.104, 3.951, 8.807], [0.556, 2.949, 8.798], [3.469, 4.04, 6.556], [5.357, 1.497, 11.686], [7.447, 10.14, 6.583], [1.061, 8.138, 14.788], [3.531, 4.382, 13.674], [0.656, 1.074, 10.623], [1.523, 5.02, 11.332], [0.108, 5.767, 11.708], [3.98, 4.497, 8.061], [5.157, 0.792, 7.414], [2.146, 5.494, 9.893], [7.587, 8.583, 14.577], [4.631, 1.901, 10.258], [7.414, 4.981, 6.52], [4.832, 0.124, 16.134], [5.062, 1.606, 15.478], [7.575, 6.904, 19.781], [9.737, 0.04, 19.951], [7.59, 1.136, 19.923], [4.458, 5.121, 19.178], [7.594, 10.172, 18.495], [4.025, 8.003, 18.273], [7.394, 1.128, 13.301], [2.033, 5.733, 19.505], [4.294, 0.151, 17.712], [9.087, 2.499, 20.259], [2.225, 9.561, 23.964], [5.744, 7.809, 20.245], [2.223, 2.877, 22.439], [3.585, 6.841, 19.908], [5.723, 8.126, 22.445], [8.093, 8.893, 16.725], [3.973, 6.722, 21.959], [7.177, 2.271, 17.326], [9.225, 9.557, 23.969], [7.473, 9.244, 22.152], [2.223, 1.5, 23.911], [9.249, 7.893, 20.371], [2.191, 2.766, 20.228], [3.975, 0.211, 23.536], [0.563, 7.387, 16.529], [5.939, 3.916, 18.505], [2.224, 6.751, 23.914], [0.474, 9.244, 22.149], [0.476, 6.723, 21.958], [9.779, 8.049, 17.961], [0.473, 3.994, 22.146], [5.724, 2.877, 22.439], [7.475, 0.21, 23.537], [2.221, 4.309, 23.966], [7.472, 6.724, 21.958], [8.806, 3.833, 16.506], [3.972, 1.473, 21.955], [7.474, 5.46, 23.538], [0.476, 1.472, 21.953], [9.224, 2.876, 22.439], [7.393, 5.084, 19.192], [5.725, 4.305, 23.968], [5.53, 0.092, 20.057], [3.973, 5.461, 23.54], [7.475, 1.472, 21.954], [2.079, 9.673, 14.3], [0.474, 5.46, 23.537], [9.224, 6.747, 23.912], [0.397, 1.697, 19.744], [3.974, 3.995, 22.151], [2.126, 8.19, 20.344], [9.224, 8.126, 22.443], [1.343, 0.529, 15.557], [3.977, 9.247, 22.148], [9.224, 1.496, 23.908], [6.206, 9.792, 16.447], [2.225, 8.127, 22.442], [3.772, 1.119, 19.717], [0.475, 0.211, 23.535], [9.682, 10.024, 16.203], [5.715, 9.28, 18.558], [8.713, 1.71, 15.177], [5.723, 9.555, 23.973], [0.271, 1.202, 17.715], [9.224, 4.307, 23.966], [1.954, 0.266, 19.706], [2.656, 4.087, 18.704], [6.782, 3.19, 14.984], [0.352, 8.947, 19.573], [5.725, 1.495, 23.906], [7.474, 3.995, 22.149], [5.721, 6.746, 23.914], [1.397, 10.092, 12.55], [1.895, 3.578, 15.657], [9.79, 0.984, 13.102], [0.54, 3.202, 15.832], [7.821, 2.661, 16.01], [8.982, 7.064, 15.689], [6.778, 6.2, 14.774], [3.882, 9.828, 15.108], [0.51, 0.066, 16.76], [2.599, 3.946, 16.72], [6.197, 2.624, 20.111], [0.282, 3.574, 18.356], [5.633, 4.774, 16.679], [8.652, 1.234, 13.772], [8.618, 6.583, 13.185], [4.154, 2.662, 18.533], [0.135, 5.446, 16.817], [1.24, 9.384, 17.468], [10.333, 3.99, 16.958], [7.04, 7.709, 17.99], [2.487, 6.94, 16.854], [5.471, 2.644, 14.712], [3.725, 7.4, 17.058], [8.002, 7.126, 14.474]]}, "structure_after_r2SCAN": {"cell_angstrom": [10.5, 10.5, 29.0], "elements": "Si Si O O O Si O Si Si O O Si O O Si O O O O O O Si O O Si Si Si Si O O O Si O O O O Si O Si O O O O O Si O O O Si O O Si O Si O O Si O O O Si O Si O O O O O Si O Si O Hf O Hf O O O O O O O O O Hf Hf Hf Hf O O O O O O O Hf Hf Hf O O O O O Hf Hf O O O O Hf O Hf O O O Hf O Hf Hf O Hf O O Hf O O O O Hf Hf Hf O Hf O O O O O Hf O Hf O O O O B O O P O O O P O O O O B O O O O P O O B B P", "tags": "110100111011100001001011010000100110001000000011011111000101111100111011111111111121212121222112112221222221222212122122121212212121112121111222111111111111111111111111", "positions_angstrom": [[8.878, 6.095, 11.436], [5.737, 7.518, 9.374], [6.332, 1.3, 5.027], [2.7, 5.087, 12.221], [5.314, 8.679, 8.234], [4.929, 1.329, 5.881], [4.691, 3.355, 13.509], [7.263, 3.631, 10.16], [-0.086, 0.164, 11.747], [9.841, 3.925, 6.754], [5.665, 3.123, 9.815], [6.879, 1.119, 11.632], [0.974, 3.459, 11.272], [1.359, 10.039, 5.274], [8.41, 9.022, 7.221], [3.289, 8.158, 5.454], [5.456, 6.79, 6.25], [7.777, 4.919, 11.101], [3.045, 9.826, 7.466], [9.927, 9.384, 6.792], [4.472, 6.574, 9.844], [8.284, 3.799, 7.216], [2.991, 2.368, 10.152], [7.212, 10.348, 10.797], [10.483, 0.13, 5.919], [8.056, 8.914, 10.413], [7.74, 1.018, 5.801], [6.879, 6.454, 6.945], [4.402, 2.863, 5.961], [0.426, 1.409, 6.789], [9.416, 9.535, 11.288], [3.821, 6.833, 6.233], [3.861, 0.31, 5.19], [3.955, 5.6, 14.34], [4.596, 7.3, 16.02], [8.003, 7.577, 6.616], [0.567, 2.962, 7.18], [3.082, 6.84, 7.711], [1.314, 2.39, 10.123], [7.867, 2.301, 6.788], [8.279, 9.181, 8.813], [9.19, 0.723, 5.048], [6.716, 6.516, 8.564], [3.444, 5.372, 5.606], [4.472, 10.071, 8.24], [1.948, 3.514, 6.606], [2.2, 3.477, 14.137], [4.391, 0.346, 9.656], [2.856, 9.693, 5.836], [8.796, 7.368, 10.53], [7.757, 2.374, 11.058], [3.392, 5.8, 8.905], [6.51, 8.121, 10.62], [5.147, 5.927, 15.366], [8.104, 3.951, 8.807], [0.556, 2.949, 8.798], [3.469, 4.04, 6.556], [5.281, 1.48, 11.673], [7.447, 10.14, 6.583], [0.847, 8.136, 14.541], [3.392, 4.369, 13.484], [0.482, 1.075, 10.54], [1.399, 5.005, 11.206], [-0.015, 5.728, 11.587], [3.98, 4.497, 8.061], [5.157, 0.792, 7.414], [2.056, 5.47, 9.787], [7.354, 8.565, 14.338], [4.569, 1.879, 10.243], [7.414, 4.981, 6.52], [4.648, 0.184, 15.863], [4.871, 1.676, 15.243], [7.271, 6.906, 19.51], [9.442, 0.064, 19.683], [7.295, 1.171, 19.625], [4.16, 5.155, 18.893], [7.338, 10.162, 18.257], [3.741, 8.058, 18.011], [7.314, 1.019, 13.226], [1.733, 5.754, 19.244], [4.059, 0.189, 17.417], [8.791, 2.523, 19.962], [1.907, 9.558, 23.674], [5.452, 7.826, 19.965], [1.905, 2.874, 22.149], [3.287, 6.869, 19.616], [5.404, 8.123, 22.155], [7.853, 8.895, 16.479], [3.655, 6.719, 21.669], [6.972, 2.272, 17.174], [8.906, 9.554, 23.679], [7.155, 9.241, 21.862], [1.904, 1.498, 23.621], [8.927, 7.911, 20.092], [1.898, 2.782, 19.957], [3.657, 0.208, 23.246], [0.317, 7.417, 16.273], [5.627, 3.937, 18.267], [1.906, 6.748, 23.624], [0.155, 9.241, 21.859], [0.158, 6.72, 21.668], [9.528, 8.057, 17.721], [0.155, 3.991, 21.856], [5.405, 2.875, 22.149], [7.156, 0.207, 23.247], [1.903, 4.306, 23.676], [7.154, 6.721, 21.668], [8.613, 3.825, 16.327], [3.654, 1.47, 21.665], [7.156, 5.458, 23.248], [0.158, 1.469, 21.663], [8.906, 2.874, 22.149], [7.082, 5.082, 18.961], [5.407, 4.302, 23.678], [5.24, 0.103, 19.778], [3.655, 5.458, 23.25], [7.157, 1.47, 21.664], [1.941, 9.635, 14.09], [0.156, 5.457, 23.247], [8.906, 6.745, 23.622], [0.108, 1.703, 19.455], [3.656, 3.992, 21.861], [1.826, 8.204, 20.062], [8.906, 8.124, 22.153], [1.183, 0.497, 15.348], [3.659, 9.244, 21.858], [8.906, 1.494, 23.618], [6.014, 9.857, 16.188], [1.907, 8.124, 22.152], [3.49, 1.147, 19.432], [0.156, 0.208, 23.245], [9.511, 9.914, 15.878], [5.446, 9.302, 18.284], [8.56, 1.656, 15.109], [5.405, 9.552, 23.683], [-0.064, 1.16, 17.42], [8.906, 4.304, 23.676], [1.671, 0.3, 19.428], [2.35, 4.111, 18.435], [6.668, 3.176, 14.8], [0.044, 8.957, 19.326], [5.407, 1.492, 23.616], [7.156, 3.992, 21.859], [5.403, 6.743, 23.624], [1.318, 10.11, 12.368], [1.706, 3.56, 15.376], [9.725, 0.997, 13.065], [0.328, 3.242, 15.509], [7.649, 2.638, 15.863], [8.723, 7.054, 15.501], [6.543, 6.197, 14.524], [3.752, 9.858, 14.822], [0.283, 0.026, 16.493], [2.348, 4.012, 16.448], [5.842, 2.635, 19.869], [0.102, 3.545, 18.061], [5.433, 4.782, 16.441], [8.558, 1.187, 13.7], [8.472, 6.562, 13.034], [3.848, 2.688, 18.245], [-0.074, 5.461, 16.569], [1.007, 9.373, 17.25], [10.152, 4.003, 16.673], [6.775, 7.72, 17.721], [2.25, 6.954, 16.582], [5.35, 2.692, 14.49], [3.478, 7.429, 16.799], [7.777, 7.112, 14.263]]}, "run_times": ["melt and quench of 2 cells with the learned potential PET-MAD, 64 runs (168 atoms): 2,124 to 6,098 s each on 4 vCPUs (AMD EPYC, Intel Xeon).", "r²SCAN relaxation, 128 runs (168 atoms): 118 to 1,279 s each on 16 vCPUs (AMD EPYC, Intel Xeon).", "HSE06 single point, 4 runs (168 atoms): 417 to 1,063 s each on 16 vCPUs (AMD EPYC, Intel Xeon)."]}